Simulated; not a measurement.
{"formula": "SrPdGeO5", "space_group": "C2/c", "property": "spin–orbit splittings at the band edges", "method": {"name": "r²SCAN with spin–orbit coupling", "program": "dft", "known_error": "In our tests on 11 semiconductors with no atom heavier than tellurium, r²SCAN's split-off energies were typically 5% under the measured ones (in Carrier and Wei, arXiv:cond-mat/0403409), while its gaps are usually too narrow, and its spin splittings have had only one test against measurement (Sakano et al., arXiv:1205.3005)."}, "notes": ["The bands, and so the gap, were made self-consistent with spin–orbit coupling, with no atom moved.", "The crystal has an inversion, which with time reversal keeps every level twofold, so no band's spins are split.", "Coordinates of k are in the reciprocal axes of the conventional cell."], "caution": "The crystal's structure or ground state is in some doubt; see the notes after the results.", "structure": {"cell": {"a": 6.778, "b": 9.181, "c": 7.251, "beta": 115.08}, "sites": [["Sr", "4e", 0, 0.3393, 0.25], ["Pd", "4a", 0, 0, 0], ["Ge", "4e", 0, 0.6945, 0.25], ["O", "4e", 0, 0.0812, 0.25], ["O", "8f", 0.1043, 0.2027, 0.6073], ["O", "8f", 0.1908, 0.4269, 0.9285]], "relaxed_in": "r²SCAN", "starting_structure": "a calculated one from the Alexandria database"}, "values": {"r²SCAN_gap_without_the_coupling_eV": 0.18, "r²SCAN_gap_with_the_coupling_eV": 0.2, "valence_top_at": "near k = (0.02, 0.44, 0)", "conduction_bottom_at": "zone-boundary point k = (0, 1, 0)", "valence_spin_splitting_meV": 0, "valence_spin_splitting_coefficient_α_eV_Å": 0, "conduction_spin_splitting_meV": 0, "conduction_spin_splitting_coefficient_α_eV_Å": 0}, "ground_state": {"method": "r²SCAN", "program": "dft", "energy_above_hull_meV_per_atom": 32, "magnetic_order": "none"}, "notes_on_the_results": {"notes": ["Without the coupling, neither edge is a threefold level that lies clear of the other bands, so no split-off energy is given.", "The remaining notes are on the crystal's structure and ground state.", "In r²SCAN, a gap as narrow as this crystal's is often half the real one, or less."]}, "run_times": {"this_property": ["r²SCAN+SOC single point with band energies (16 atoms, 84 k-points, with a search for the band edges over many further k-points): 36 s on 16 vCPUs (AMD EPYC)."]}}